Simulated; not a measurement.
{"formula": "ScPS4", "space_group": "P2_1/c", "property": "spin–orbit splittings at the band edges", "method": {"name": "r²SCAN with spin–orbit coupling", "program": "dft", "known_error": "In our tests on 11 semiconductors with no atom heavier than tellurium, r²SCAN's split-off energies were typically 5% under the measured ones (in Carrier and Wei, arXiv:cond-mat/0403409), while its gaps are usually too narrow, and its spin splittings have had only one test against measurement (Sakano et al., arXiv:1205.3005)."}, "notes": ["The bands, and so the gap, were made self-consistent with spin–orbit coupling, with no atom moved.", "The crystal has an inversion, which with time reversal keeps every level twofold, so no band's spins are split.", "The remaining notes are on the crystal's structure and ground state.", "The gap in r²SCAN+rVV10 is typically 20 to 30% too narrow, by our tests."], "values": {"r²SCAN_gap_without_the_coupling_eV": 2.04, "r²SCAN_gap_with_the_coupling_eV": 2.04, "valence_top_at": "Γ", "conduction_bottom_at": "Γ", "valence_spin_splitting_meV": 0, "valence_spin_splitting_coefficient_α_eV_Å": 0, "conduction_spin_splitting_meV": 0, "conduction_spin_splitting_coefficient_α_eV_Å": 0}, "structure": {"cell": {"a": 7.952, "b": 6.361, "c": 12.188, "beta": 121.79}, "sites": [["Sc", "4e", 0.0598, 0.1735, 0.1663], ["P", "4e", 0.1939, 0.2275, 0.4645], ["S", "4e", 0.0953, 0.7259, 0.5876], ["S", "4e", 0.2281, 0.5442, 0.8862], ["S", "4e", 0.2504, 0.0518, 0.8658], ["S", "4e", 0.3673, 0.2425, 0.657]], "relaxed_in": "r²SCAN+rVV10", "starting_structure": "a calculated one from the Open Quantum Materials Database"}, "ground_state": {"method": "r²SCAN+rVV10", "program": "dft", "energy_above_hull_meV_per_atom": 0, "magnetic_order": "none"}, "notes_on_the_results": {"notes": ["Without the coupling, neither edge is a threefold level that lies clear of the other bands, so no split-off energy is given."]}, "run_times": {"this_property": ["r²SCAN single point (24 atoms, 18 k-points): 12 s on 4 vCPUs (AMD EPYC).", "r²SCAN single point (24 atoms, 72 k-points): 12 s on 16 vCPUs (AMD EPYC).", "r²SCAN single point with band energies, 2 runs (24 atoms, 18 k-points): 8 s (bands at 21 k-points) and 14 s (bands at 53 k-points) on 16 vCPUs (AMD EPYC).", "r²SCAN+SOC single point with band energies (24 atoms, 18 k-points, with a search for the band edges over many further k-points): 19 s on 16 vCPUs (AMD EPYC).", "Together these used 15 vCPU-minutes."]}}